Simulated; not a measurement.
{"formula": "ZnPtF5", "space_group": "C2/c", "property": "orbital make-up of the electronic states", "method": {"name": "r²SCAN, with Löwdin's projections of the states", "program": "our DFT code", "known_error": "In our tests on 61 crystals, our DFT code and VASP agreed within 0.05 eV on a centre and 1 point on a share nine times in ten, but another choice of orbitals often changes a share by 10 to 60% of itself, and typically moves a centre by 0.1 eV, or by 0.3 for an early metal's d and 0.7 for a metal's p."}, "notes": ["Our DFT code projects the states on free atoms' orbitals, made orthogonal by Löwdin's method, and our own script averages over energy, so counts and shares are approximate.", "A shell's centre is the mean energy of the middle 80% of its filled states, over all its element's atoms, and its marks are the means around their 10% and 90% points. Its count includes its share of the bonds, so a formally empty shell has one too.", "What a shell has below the lowest energy that is counted, as in the 2s bands of N, O and F, is left out, so its count can be short.", "In our tests against measurement (in arXiv:1505.05245 and arXiv:2007.11150), r²SCAN put the d states of Zn and Cd 1.6 to 3.2 eV too high.", "Energies are from the valence-band top, and states are counted down to −12 eV, or −17 for Zn 3d. A shell may have gaps between its marks, so its centre is a mean and needn't be a level. Weight in a distant band can pull a mark far out, and the centre too.", "The shares of the highest filled and the lowest empty state are means over any states that are degenerate with them. Those within 0.3 eV can differ, since a flatter band nearby can outweigh that state.", "The rest of the states lies in shells that aren't named, such as most elements' outer s, or in no orbital, as between the atoms. Most metals' empty p shells aren't projected on, so their neighbours' counts and shares take in part of that weight.", "These states are calculated without spin–orbit coupling, which would split Pt 5d.", "The remaining notes are on the crystal's structure and ground state.", "With spin–orbit coupling a gap in r²SCAN is usually too narrow, so it needn't be nearer the real one than the gap without.", "The magnetic orders were compared without spin–orbit coupling, which is strong on Pt, and can change which is lowest.", "r²SCAN can choose the wrong magnetic order, or give one to a crystal that really has none."], "caution": "The crystal's structure or ground state is in some doubt; see the notes after the results.", "values": {"filled_shells": {"Zn 3d": {"electrons_per_atom": 9.9, "centre_eV": -5.01, "lower_mark_eV": -6.6, "upper_mark_eV": -3.1}, "Pt 5d": {"electrons_per_atom": 7.8, "centre_eV": -2.63, "lower_mark_eV": -6.9, "upper_mark_eV": -0.7}, "F 2p": {"electrons_per_atom": 5.6, "centre_eV": -4.72, "lower_mark_eV": -6.9, "upper_mark_eV": -2.4}}, "shares_within_0.3_eV_of_the_valence_band_top_percent": {"Pt 5d": 60, "F 2p": 31, "Zn 3d": 1, "the rest": 8}, "shares_within_0.3_eV_of_the_conduction_band_bottom_percent": {"Pt 5d": 68, "F 2p": 26, "the rest": 6}, "shares_of_the_highest_filled_state_percent": {"Pt 5d": 58, "F 2p": 35, "Zn 3d": 1, "the rest": 7}, "shares_of_the_lowest_empty_state_percent": {"Pt 5d": 69, "F 2p": 24, "the rest": 7}}, "structure": {"cell": {"a": 8.155, "b": 6.484, "c": 8.12, "beta": 112.82}, "sites": [["Zn", "4e", 0, 0.1015, 0.25], ["Pt", "4c", 0.25, 0.25, 0], ["F", "4e", 0, 0.7879, 0.25], ["F", "8f", 0.1172, 0.302, 0.1535], ["F", "8f", 0.1896, 0.0454, 0.4908]], "relaxed_in": "r²SCAN", "starting_structure": "a calculated one from the Alexandria database"}, "ground_state": {"method": "r²SCAN", "program": "our DFT code", "energy_above_hull_meV_per_atom": 133, "magnetic_order": "antiferromagnetic"}, "notes_on_the_results": {"notes": ["The remaining notes are on the crystal's structure and ground state.", "Another structure of this formula, one built by analogy with a form of ZnNiF₅, in space group P-1, lies 34 meV per atom below the crystal.", "Without a U, the gap in r²SCAN of a compound with moments on an open d shell can be several times too narrow."]}, "run_times": {"this_property": ["Our DFT code, r²SCAN single point with density of states (14 atoms, 100 k-points, 968-point k-mesh for the density of states, spin-polarised): 72 s on 16 vCPUs (AMD EPYC)."]}}